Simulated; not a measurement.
{"formula": "Ga4B6O15", "space_group": "R3", "property": "spin–orbit splittings at the band edges", "method": {"name": "r²SCAN with spin–orbit coupling", "program": "dft", "known_error": "In our tests on 11 semiconductors with no atom heavier than tellurium, r²SCAN's split-off energies were typically 5% under the measured ones (in Carrier and Wei, arXiv:cond-mat/0403409), while its gaps are usually too narrow, and its spin splittings have had only one test against measurement (Sakano et al., arXiv:1205.3005)."}, "notes": ["The bands, and so the gap, were made self-consistent with spin–orbit coupling, with no atom moved.", "Coordinates of k are in the reciprocal axes of the conventional cell.", "The remaining notes are on the crystal's structure and ground state.", "The gap in r²SCAN is typically 20 to 30% too narrow, by our tests."], "values": {"r²SCAN_gap_without_the_coupling_eV": 5.41, "r²SCAN_gap_with_the_coupling_eV": 5.41, "valence_top_at": "near k = (0, 1, 0.03)", "conduction_bottom_at": "Γ", "valence_spin_splitting_meV": 2, "conduction_spin_splitting_meV": 0, "conduction_spin_splitting_coefficient_α_eV_Å": "under 0.05"}, "structure": {"cell": {"a": 11.854, "c": 6.572}, "sites": [["Ga", "3a", 0, 0, 0], ["Ga", "9b", 0.0283, 0.7707, 0.0593], ["B", "9b", 0.1832, 0.0448, 0.3174], ["B", "9b", 0.1953, 0.725, 0.3241], ["O", "9b", 0.0538, 0.1528, 0.1888], ["O", "9b", 0.0717, 0.6842, 0.2629], ["O", "9b", 0.1542, 0.1201, 0.8558], ["O", "9b", 0.1614, 0.0337, 0.5264], ["O", "9b", 0.1779, 0.7968, 0.9006]], "relaxed_in": "r²SCAN", "starting_structure": "a guess, made by putting other elements into another crystal's structure, and relaxing or resizing it with learned potentials"}, "ground_state": {"method": "r²SCAN", "program": "dft", "energy_above_hull_meV_per_atom": 29, "magnetic_order": "none"}, "notes_on_the_results": {"notes": ["Without the coupling, neither edge is a threefold level that lies clear of the other bands, so no split-off energy is given.", "Spins at the valence edge: the band's two branches lie 1.5 meV apart. The edge is a valley away from the k-points at which time reversal makes them meet, so it has no linear coefficient.", "Spins at the conduction edge: the band's two branches lie within 1 meV of each other. Near Γ they have no splitting that is linear in k, or one with a coefficient under 0.05 eV Å."]}, "run_times": {"this_property": ["r²SCAN+SOC single point with band energies (25 atoms, 32 k-points, with a search for the band edges over many further k-points): 46 s on 16 vCPUs (AMD EPYC)."]}}